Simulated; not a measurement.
{"formula": "Sc4Pt3In", "space_group": "P4/mmm", "property": "plasma frequency and Fermi velocity", "method": {"name": "r²SCAN", "program": "The DFT code and BoltzTraP2 26.3.1", "known_error": "In our tests on 28 metals, its plasma frequencies missed the measured ones by 13% in the median and were mostly too high, most of all in the magnets Fe and FeSn, at 1.7 and 2.6 times the measured."}, "notes": ["BoltzTraP2 interpolated the bands from 330 irreducible k-points. The sums over the Fermi surface are at 300 K, without spin–orbit coupling. The plasma frequency is Drude's, unscreened. All electrons are taken to have one mean free path λ, which isn't calculated. Correlations that make electrons heavier are left out."], "structure": {"cell": {"a": 4.7, "c": 6.783}, "sites": [["Sc", "4i", 0, 0.5, 0.2362], ["Pt", "1a", 0, 0, 0], ["Pt", "1b", 0, 0, 0.5], ["Pt", "1c", 0.5, 0.5, 0], ["In", "1d", 0.5, 0.5, 0.5]], "relaxed_in": "r²SCAN", "starting_structure": "a calculated one from the Alexandria database"}, "values": {"plasma_frequency_eV": 4.87, "rms_fermi_velocity_1e5_m_per_s": 5.7, "resistivity_times_mean_free_path_1e-16_ohm_m2": 12.3, "lowest_plasma_frequency_eV": 4.63, "highest_plasma_frequency_eV": 4.98, "resistivity_times_mean_free_path_along_best_axis_1e-16_ohm_m2": 11.9, "resistivity_times_mean_free_path_along_worst_axis_1e-16_ohm_m2": 13.4}, "ground_state": {"method": "r²SCAN", "program": "dft", "energy_above_hull_meV_per_atom": 66, "magnetic_order": "none"}, "notes_on_the_results": {"notes": ["The plasma frequency is 4.98 eV in the ab plane and 4.63 along c, with a root mean square of 4.87. On their own k-mesh, these sums have 0.52 states per eV and atom at the Fermi level.", "The resistivity times λ is 11.9 × 10⁻¹⁶ Ω m² in the ab plane and 13.4 along c, with a harmonic mean of 12.3."]}, "run_times": {"this_property": ["r²SCAN single point with band energies, 2 runs (8 atoms, 294 k-points): 16 s (bands at 60 k-points) and 16 s (bands at 144 k-points) on 4 vCPUs (AMD EPYC).", "r²SCAN single point with band energies, 3 runs (8 atoms, 294 k-points): from 10 s to 12 s (both of those: bands at 320 k-points) on 16 vCPUs (AMD EPYC), summing to 32 s.", "BoltzTraP2, band interpolation and Boltzmann transport, 3 runs (8 atoms, 8 bands): from 7 s (60 irreducible k-points) to 7 s (330 irreducible k-points) on 4 vCPUs (AMD EPYC), summing to 21 s.", "Together these used 12 vCPU-minutes."]}}